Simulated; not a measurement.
{"formula": "Li3Al2", "space_group": "R-3m", "property": "optical response and colour of a metal", "method": {"name": "r²SCAN", "program": "dft", "known_error": "In our tests on 21 metals, its reflectance near 633 nm missed the measured one by 4 percentage points in the median, but by 19 to 28 in copper, TiN and AuAl₂, and in an earlier test by 38 in VN."}, "notes": ["The spectrum is that of independent particles, without local fields or spin–orbit coupling. The free electrons' damping isn't calculated, but taken as 0.1 eV. The transitions between bands are smeared by 0.1 eV, and their lifetimes, which would smooth peaks and dips, are left out.", "A reflectance is a flat surface's at normal incidence, and the colour is that of its mirror reflection in daylight. They and ε are means over polarisations. The film is free-standing and has that mean ε, and the sunlight is AM1.5G. The sphere is far smaller than the wavelength, and a value for a range is a mean over photon energy.", "The lowest plasmon is taken as the first energy at which ε₁ rises through zero with an ε₂ under 2, or under 5 if that zero is sharp. The strongest peak of energy loss can lie far higher."], "structure": {"cell": {"a": 4.45, "c": 14.153}, "sites": [["Li", "3a", 0, 0, 0], ["Li", "6c", 0, 0, 0.4032], ["Al", "6c", 0, 0, 0.1961]], "relaxed_in": "r²SCAN", "starting_structure": "a calculated one from the Materials Project"}, "values": {"unscreened_plasma_energy_of_free_electrons_eV": 5.35, "least_unscreened_plasma_energy_over_polarisations_eV": 5.2, "polarisation_of_plasmon_and_onset": "none, as they are those of the mean ε", "lowest_plasmon_eV": 1.19, "interband_onset_eV": null, "width_of_clear_window_above_plasmon_eV": 0.0, "reflectance_percent": {"450 nm": 58, "550 nm": 56, "633 nm": 50, "650 nm": 48}, "permittivity_at_633_nm": {"ε1": 18, "ε2": 22}, "interband_ε2": {"0.5 eV": 2.6, "0.75 eV": 0.89, "1 eV": 0.78, "1.25 eV": 1.9, "1.5 eV": 6.2, "2 eV": 23, "3 eV": 25, "5 eV": 2.9}, "colour_CIELAB": {"L*": 79, "a*": -4, "b*": -4, "C*": 5}, "sunlight_absorbed_by_an_opaque_piece_percent": 45, "daylight_through_a_10_nm_film_percent": 15, "width_of_hyperbolic_range_eV": 0.02, "absorption_of_a_small_sphere_in_water_um2_per_um3": {"400 to 700 nm": 8.0, "700 to 1350 nm": 9.5}, "mean_interband_ε2_from_800_to_2500_nm": 2.1}, "ground_state": {"method": "r²SCAN", "program": "dft", "energy_above_hull_meV_per_atom": 0, "magnetic_order": "none"}, "notes_on_the_results": {"notes": ["The free electrons' plasma energy is 5.35 eV (5.4 across c and 5.2 along c). With the transitions between bands, the lowest plasmon lies at 1.19 eV, where the mean ε₁ rises through zero and ε₂, with the free electrons' part, is 3.1. With such a loss a zero counts only if its width is under a fifth of its energy, and this one's width is 0.13 eV, which depends on the assumed damping. By axis, the lowest plasmons are: 1.15 eV across c and 1.32 eV along c.", "Up to 8 eV, the mean ε₂ of the transitions between bands has a local peak of 31 at 2.3 eV. It is already over 1 at 0.3 eV, the lowest energy that is looked at, so no onset is given. But it falls under 1 higher up. Counting only energies below 5 eV, it stays there longest from 0.70 eV, and that stretch ends at 1.10 eV. It is over 1 at the plasmon, so no clear window, in which it would stay under 1, opens there.", "At 633 nm, by axis, ε is 20 + 27i across c and 14 + 11i along c. Depending on the polarisation, it reflects 54% across c and 40% along c, a contrast of 14 points.", "Between 0.5 and 5 eV, a small sphere of it in water absorbs with its most prominent peak at 1.22 eV, where its cross-section for each volume is 26 μm² per μm³ and ε is −3.4 + 2.1i for the polarisation that absorbs most. By 5 eV that cross-section has risen further, to 104. The sphere's plasmon needs ε₁ near −3.5 and a small ε₂.", "From 2.33 eV to 3.09 eV, ε₁ is negative for one polarisation and positive for another, and that is the widest of several such stretches. But to count as hyperbolic it has to be larger in size than ε₂ in both, and no such range is 0.05 eV wide. Within that stretch it comes nearest at 2.86 eV, where ε is −9.0 + 30i across c and 6.1 + 21i along c."]}, "run_times": {"this_property": ["r²SCAN single point with independent-particle optics (5 atoms, 800 k-points, 25 empty bands): 78 s on 4 vCPUs (AMD EPYC)."]}}